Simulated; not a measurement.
{"subject": "Diffusion of F as an interstitial along the coincidence interface of NiAl(110) with O-terminated α-quartz SiO2(0001)", "series": ["Interstitials diffusing along the coincidence interface of NiAl(110) with O-terminated α-quartz SiO2(0001), in which the moving element changes", "Diffusion of F as an interstitial along interfaces of NiAl (CsCl type), in which the liner or cap changes"], "method": "Plane-wave PAW r²SCAN, at a cutoff of 570 eV, with no spin–orbit coupling, zero-point energy, tunnelling or entropy. The periodic cell has 320 sites and one defect, 8.6 Å from its images. Its size is fixed, as are the atoms at its second interface, 12.1 Å away through the NiAl and 10.9 Å on the other side. The perfect crystal's cell has 128 sites, and meshes that are about as dense. A learned potential proposed the defect's forms and the hops between them, some of several atoms at once, from 4.5 Å into the NiAl, where heights are negative, to 1.0 Å beyond the interface. The guest wasn't tried on the sites of the SiO2 or inside that, where it may lie lower. An optimiser of ours then relaxed on r²SCAN's forces the forms that might be lowest, and the forms and saddles of the lowest routes, aiming at 0.03 eV/Å, on 2 k-points and with a Gaussian smearing of 0.25 eV. Those runs had no spin. For some lesser hop it found only a path that stays under the route's top, and no saddle. Hops in which atoms pass from site to site in a ring round the cell, or that take an antisite about half its width from the rest of the defect, were left out. Each relaxed hop was traced from end to end, in steps that move no atom by more than about 1 Å, so a short one may have no points but its ends and its top. No frequencies were calculated. Each energy is a single point on 14 k-points, with a search for lower electronic states, extrapolated from a smearing of 0.15 eV. There the program solves a few k-points and interpolates to the rest, and the search's trials take a coarser mesh. The other methods are such single points on r²SCAN's deciding structures, on 14 k-points, scaled to their own volume of NiAl: PBEsol (510 eV, lengths × 0.9993) and RPBE (510 eV, lengths × 1.0186). Lengths, charges and moments are r²SCAN's. A route is a chain of hops that carries F on without end, at least partly along the named direction, and its migration barrier is its highest point over that defect's lowest form. Each migration barrier counts from the lowest state in its own cell, so where the interface binds the mover it can have a higher one than the crystal and still carry more.", "known_errors": "In random cases without a gap, a second search, twice as hard and on another potential, changed the easiest direction's value by 0.03 eV on average (2% of the mean value), and by over 0.1 eV in 4 of 32, and the other direction's by 0.02 eV on average (1% of the mean value), and by over 0.1 eV in 3 of 32. In tests, mostly of metals' grain boundaries, a new search in a cell of about twice the area changed the easiest direction's value by 0.15 eV on average (8% of the mean value), and by over 0.1 eV in 7 of 12, and the other direction's by 0.13 eV on average (6% of the mean value), and by over 0.1 eV in 3 of 11. One ordered boundary or interface at 0 K isn't a real one, which is more disordered and has many routes.", "lab_check": "This sort missed its lab check, of activation energies along wires' interfaces. Differences between liners or caps were off by 0.39 eV, or 128% of their measured size. Real liners and caps are often amorphous, and ours are crystals.", "clean_interface": {"method": "r²SCAN", "surface_cells_of_wire_and_partner": [15, 8], "angle_between_their_shortest_lattice_vectors_deg": 30.0, "wire_strain_percent": 0, "partner_principal_strains_percent": [2.9, 0.8], "wire_thickness_A": 12.1, "partner_thickness_A": 10.9, "wire_atoms_in_a_full_layer": 30, "wire_atoms_added_at_the_interface": 4, "wires_outer_layers": [{"atoms": 5, "spacing_from_the_partners_first_layer_A": 0.46}, {"atoms": 29, "spacing_from_the_partners_first_layer_A": 2.39}], "pairs_across_the_interface": {"Al-O": {"shortest_A": 1.72, "within_2.24_A": {"pairs_per_nm2": 14.4, "mean_A": 1.88}}, "Al-Si": {"shortest_A": 2.82}, "Ni-O": {"shortest_A": 2.18, "within_2.28_A": {"pairs_per_nm2": 1.1, "mean_A": 2.21}}, "Ni-Si": {"shortest_A": 3.21}}, "work_of_separation_J_m2": 5.68, "parted_face": "The faces keep the interface's own arrangement or number of atoms, so they aren't both perfect.", "work_of_adhesion_against_a_perfect_face_J_m2": 5.0, "work_of_parting_one_layer_within_the_wire_J_m2": 3.37, "bonds_that_the_partners_bare_face_formed_A": {"O-O": [1.44, 1.61, 1.61, 1.61, 1.61, 1.62, 1.62]}, "partner": "Every layer of it has distorted, by 0.31 to 1.19 Å.", "found_by": "learned potentials' searches over translations and the number of the wire's formula units, with the lowest forms relaxed in r²SCAN. The orientation and termination were chosen, and the interface was kept sharp.", "antisites": "The clean interface already has Ni on sites of the crystal's Al (1.3 to 1.6 Å from the plane). Sites here are named by their atoms in the clean cell. So a guest or vacancy in such an atom's place is really on the other sublattice, and its binding includes that antisite's removal, while the other element in its place restores the crystal's order."}, "doubts": ["Some of these results are doubtful; see the notes after them."], "in_the_perfect_crystal": [{"defect": "F as an interstitial", "searched": {"PET-MAD": {"starts": 23, "forms": 2, "paths": 85}, "r²SCAN": {"forms": 1, "paths": 7, "further_tops_looked_at": 5}}, "forms": [{"form": "A", "F": {"neighbours_A": {"Al": [1.77, 1.77], "Ni": [2.11, 2.12]}, "next_atom_beyond_those_A": 2.57, "Voronoi_volume_A3": 9.3}, "over_the_lowest_form_eV": {"r²SCAN": 0.0}}], "main_hops": [{"hop": 1, "between_forms": ["A", "A"], "atoms_that_move_A": [["F", 0.85]], "F_at_the_top": {"neighbours_A": {"Al": [1.76, 1.76]}, "next_atom_beyond_those_A": 2.09, "Voronoi_volume_A3": 9.3, "Bader_charge_e": -1.03}, "top_over_its_two_ends_eV": {"r²SCAN": [0.01, 0.01]}, "top_over_the_lowest_form_eV": {"r²SCAN": 0.01}}, {"hop": 2, "between_forms": ["A", "A"], "atoms_that_move_A": [["F", 2.21]], "F_at_the_top": {"neighbours_A": {"Al": [1.79, 2.18, 2.18], "Ni": [1.98, 1.98]}, "next_atom_beyond_those_A": 2.65, "Voronoi_volume_A3": 9.2, "Bader_charge_e": -1.02}, "top_over_its_two_ends_eV": {"r²SCAN": [0.34, 0.34]}, "top_over_the_lowest_form_eV": {"r²SCAN": 0.34}}], "lowest_route_in_any_direction": {"hops_in_a_repeat": 3, "repeat_A": 2.86, "highest_hop": 2, "migration_barrier_eV": {"r²SCAN": 0.34, "PBEsol": 0.24, "RPBE": 0.3}}}], "at_the_interface": [{"defect": "F as an interstitial", "searched": {"PET-MAD": {"starts": 224, "paths": 357}, "r²SCAN": {"paths": 16, "further_tops_looked_at": 41}}, "main_hops": [{"hop": 1, "between_forms": ["F", "B"], "atoms_that_move_A": [["F", 1.15]], "F_at_the_top": {"height_A": 0.21, "neighbours_A": {"Al": [1.76]}, "next_atom_beyond_those_A": 2.22, "Voronoi_volume_A3": 15.5}, "top": "Its higher end, as no barrier was found between the two.", "top_over_its_two_ends_eV": {"r²SCAN": [0.0, 0.19]}, "top_over_the_lowest_form_eV": {"r²SCAN": 0.22}}, {"hop": 2, "between_forms": ["H", "E"], "atoms_that_move_A": [["F", 3.11]], "F_at_the_top": {"height_A": 0.44, "neighbours_A": {"Al": [1.69]}, "next_atom_beyond_those_A": 2.43, "Voronoi_volume_A3": 18.3}, "top_over_its_two_ends_eV": {"r²SCAN": [0.26, 0.7]}, "top_over_the_lowest_form_eV": {"r²SCAN": 0.77}}, {"hop": 3, "between_forms": ["E", "B"], "atoms_that_move_A": [["F", 4.0]], "F_at_the_top": {"height_A": 0.1, "neighbours_A": {"Al": [1.77], "Ni": [2.01]}, "next_atom_beyond_those_A": 2.49, "Voronoi_volume_A3": 16.5}, "top_over_its_two_ends_eV": {"r²SCAN": [0.85, 0.88]}, "top_over_the_lowest_form_eV": {"r²SCAN": 0.91}}, {"hop": 4, "between_forms": ["F", "H"], "atoms_that_move_A": [["F", 3.22]], "F_at_the_top": {"height_A": 0.15, "neighbours_A": {"Ni": [1.9], "Al": [2.13, 2.28], "O": [2.29]}, "next_atom_beyond_those_A": 2.78, "Voronoi_volume_A3": 16.1}, "top_over_its_two_ends_eV": {"r²SCAN": [0.87, 0.58]}, "top_over_the_lowest_form_eV": {"r²SCAN": 1.09}}, {"hop": 5, "between_forms": ["L", "M"], "atoms_that_move_A": [["F", 2.22], ["O", 0.99]], "F_at_the_top": {"height_A": -0.15, "neighbours_A": {"Al": [1.88, 1.91], "Ni": [1.96]}, "next_atom_beyond_those_A": 2.4, "Voronoi_volume_A3": 11.6, "Bader_charge_e": -0.94}, "top_over_its_two_ends_eV": {"r²SCAN": [0.55, 0.37]}, "top_over_the_lowest_form_eV": {"r²SCAN": 1.77}}, {"hop": 6, "between_forms": ["B", "I"], "atoms_that_move_A": [["F", 4.56], ["Ni", 0.86]], "F_at_the_top": {"height_A": -0.13, "neighbours_A": {"Al": [1.9], "Ni": [1.99, 2.28], "O": [2.38]}, "next_atom_beyond_those_A": 2.76, "Voronoi_volume_A3": 16.1, "Bader_charge_e": -0.84}, "top": "A saddle that converged only to 0.16 eV/Å.", "top_over_its_two_ends_eV": {"r²SCAN": [1.76, 1.24]}, "top_over_the_lowest_form_eV": {"r²SCAN": 1.79}}, {"hop": 7, "between_forms": ["K", "N"], "atoms_that_move_A": [["F", 1.5], ["O", 0.92], ["O", 0.83]], "F_at_the_top": {"height_A": -0.28, "neighbours_A": {"Al": [1.85], "Ni": [1.94]}, "next_atom_beyond_those_A": 2.26, "Voronoi_volume_A3": 12.7}, "top_over_its_two_ends_eV": {"r²SCAN": [0.64, 0.16]}, "top_over_the_lowest_form_eV": {"r²SCAN": 1.81}}, {"hop": 8, "between_forms": ["J", "G"], "atoms_that_move_A": [["F", 3.79]], "F_at_the_top": {"height_A": -0.78, "neighbours_A": {"Ni": [1.97, 2.15], "Al": [2.03, 2.26], "O": [2.43]}, "next_atom_beyond_those_A": 2.51, "Voronoi_volume_A3": 11.6}, "top_over_its_two_ends_eV": {"r²SCAN": [1.61, 1.69]}, "top_over_the_lowest_form_eV": {"r²SCAN": 2.17}}], "lowest_route_along_[001]": {"hops_in_a_repeat": 4, "repeat_A": {"[001]": 8.59, "[1-10]": 0.0}, "highest_hop": 4, "migration_barrier_eV": {"r²SCAN": 1.09, "PBEsol": 1.01, "RPBE": 1.07}}, "lowest_route_along_[1-10]": {"hops_in_a_repeat": 13, "repeat_A": {"[001]": 0.0, "[1-10]": 20.25}, "highest_hop": 8, "migration_barrier_eV": {"r²SCAN": 2.17, "PBEsol": 2.09, "RPBE": 2.05}}}], "result": {"in the perfect crystal": {"migration_barrier_eV": {"r²SCAN": 0.34, "PBEsol": 0.24, "RPBE": 0.3}}, "along [001]": {"migration_barrier_eV": {"r²SCAN": 1.09, "PBEsol": 1.01, "RPBE": 1.07}}, "along [1-10]": {"migration_barrier_eV": {"r²SCAN": 2.17, "PBEsol": 2.09, "RPBE": 2.05}}, "segregation_energy_eV_negative_if_bound": {"r²SCAN": -4.24, "PBEsol": -3.95, "RPBE": -3.92}, "easiest_top_over_the_lowest_state_in_the_perfect_crystal_eV": {"r²SCAN": -3.15, "PBEsol": -2.94, "RPBE": -2.85}, "easiest_direction_less_the_perfect_crystal_eV": {"r²SCAN": 0.75, "PBEsol": 0.77, "RPBE": 0.77}, "with_the_segregation_energy_counted": {"about": "That difference plus the segregation energy is the change in the activation energy of the flux that this defect carries, while it's dilute and in equilibrium with the perfect crystal. A strongly bound one soon fills its sites, and then gains less. Another defect may carry more.", "easiest_direction_less_the_perfect_crystal_eV": {"r²SCAN": -3.49, "PBEsol": -3.18, "RPBE": -3.15}, "agreement": "The methods agree on the sign. In r²SCAN, PBEsol and RPBE that flux has a lower activation energy along the interface. They span 0.34 eV, or 10% of the largest."}, "log10_rates": {"about": "The common logarithm of (kT/h) exp(−E/kT), per second, with that migration barrier as E. The prefactor is assumed, and entropies and correlation are left out, so it may be off by a few powers of ten. It's for a defect that is already there.", "at_100_C": {"perfect crystal": {"r²SCAN": 8.3, "PBEsol": 9.6, "RPBE": 8.8, "spread": 1.3}}, "at_400_C": {"perfect crystal": {"r²SCAN": 10.6, "PBEsol": 11.4, "RPBE": 10.9, "spread": 0.8}}}}, "structures": {"of": "F as an interstitial, at the interface, relaxed in r²SCAN", "cell_A": [[8.5906, 0.0, 0.0], [0.0, 20.2483, 0.0], [-0.2055, -1.1179, 22.9978]], "interface_at_z_A": 11.5, "symbols": "Ni Al Ni Al Ni Al Ni Al Ni Al Ni Al Ni Al Ni Al Ni Al Ni Al Ni Al Ni Al Ni Al Ni Al Ni Al Si Si Si Si Si Si Si Si O O O O O O O O O O O O O O O O Ni Al Ni Al Ni Al Ni Al Ni Al Ni Al Ni Al Ni Al Ni Al Ni Al Ni Al Ni Al Ni Al Ni Al Ni Al Ni Al Ni Al Ni Al Ni Al Ni Al Ni Al Ni Al Ni Al Ni Al Ni Al Ni Al Ni Al Ni Al Ni Al Ni Al Ni Al Ni Al Ni Al Ni Al Ni Al Ni Al Ni Al Ni Al Ni Al Ni Al Ni Al Ni Al Ni Al Ni Al Ni Al Ni Al Ni Al Ni Al Ni Al Ni Al Ni Al Ni Al Ni Al Ni Al Ni Al Ni Al Ni Al Ni Al Ni Al Ni Al Ni Al Ni Al Ni Al Ni Al Ni Al Ni Al Ni Al Ni Al Ni Al Ni Al Ni Al Ni Al Ni Al Ni Al Ni Al O O O O O O O O O O O O O O O O Si Si Si Si Si Si Si Si O O O O O O O O O O O O O O O O Si Si Si Si Si Si Si Si O O O O O O O O O O O O O O O O Si Si Si Si Si Si Si Si O O O O O O O O O O O O O O O O Si Si Si Si Si Si Si Si O O O O O O O O O O O O O O O O Al Ni Al Ni F", "lowest_form_A": [[7.41, 20.07, 0.19], [0.32, 1.73, 0.01], [7.31, 3.6, 0.29], [-0.1, 4.44, 22.55], [7.67, 7.64, 0.39], [0.33, 8.46, 22.94], [7.73, 11.6, 0.33], [0.19, 12.48, 23.0], [7.57, 15.77, 0.08], [0.07, 16.78, 22.88], [1.77, 19.88, 0.2], [2.83, 0.67, 22.97], [2.13, 4.27, 0.26], [3.29, 5.0, 22.6], [1.57, 7.4, 0.3], [2.36, 9.73, 21.54], [1.76, 11.62, 0.53], [2.89, 12.56, 22.99], [1.49, 14.75, 22.98], [3.01, 16.68, 22.89], [4.41, 19.92, 0.24], [5.64, 0.66, 22.92], [4.51, 3.78, 0.38], [6.07, 5.73, 0.18], [3.17, 9.55, 0.44], [5.98, 9.55, 0.02], [4.38, 11.6, 0.14], [5.87, 12.32, 22.56], [4.62, 15.63, 0.08], [5.81, 16.92, 22.61], [6.15, -0.82, 20.42], [6.05, 14.71, 20.44], [5.92, 9.85, 20.38], [5.83, 4.63, 20.53], [1.69, 17.09, 20.41], [1.72, 12.2, 20.11], [1.8, 7.1, 20.4], [1.35, 2.23, 20.61], [6.41, 18.18, 21.43], [6.56, 13.49, 21.38], [6.09, 8.53, 21.29], [6.87, 3.85, 21.57], [2.34, 15.92, 21.35], [2.2, 10.68, 20.13], [2.33, 6.0, 21.45], [1.42, 0.97, 21.67], [5.23, 15.69, 21.45], [5.42, 11.06, 21.35], [4.89, 5.3, 21.72], [5.48, 0.41, 21.19], [1.46, 12.82, 21.64], [1.16, 8.38, 21.2], [1.01, 3.58, 21.42], [0.73, 17.83, 21.5], [7.42, 1.67, 1.99], [0.37, 3.68, 2.02], [7.56, 5.67, 2.07], [0.38, 7.72, 2.27], [7.48, 9.68, 2.06], [0.29, 11.74, 2.33], [7.43, 13.75, 1.92], [0.33, 15.74, 1.96], [7.38, 17.82, 1.76], [0.28, 19.84, 2.02], [1.73, 1.58, 2.05], [3.12, 3.62, 2.25], [1.77, 5.72, 2.19], [3.2, 7.75, 2.06], [1.7, 9.74, 2.32], [3.27, 11.71, 2.26], [1.76, 13.72, 2.1], [3.18, 15.75, 1.94], [1.74, 17.78, 1.89], [3.13, 19.83, 2.1], [4.57, 1.63, 2.06], [6.01, 3.69, 2.2], [4.5, 5.69, 2.07], [6.01, 7.67, 2.08], [4.72, 9.73, 2.19], [6.05, 11.72, 2.08], [4.7, 13.74, 1.82], [6.06, 15.77, 1.97], [4.66, 17.8, 1.83], [6.0, 19.88, 2.04], [7.5, 3.66, 4.1], [0.32, 5.68, 4.15], [7.45, 7.69, 4.11], [0.3, 9.74, 4.22], [7.43, 11.78, 4.24], [0.3, 13.78, 4.13], [7.47, 15.78, 3.99], [0.28, 17.79, 3.9], [7.47, 19.84, 4.01], [0.29, 1.63, 4.05], [1.68, 3.66, 4.16], [3.17, 5.68, 4.16], [1.8, 7.72, 4.17], [3.22, 9.74, 4.21], [1.78, 11.76, 4.26], [3.23, 13.78, 4.09], [1.76, 15.77, 3.95], [3.19, 17.8, 3.92], [1.69, 19.84, 4.03], [3.15, 1.62, 4.11], [4.6, 3.65, 4.16], [6.04, 5.67, 4.11], [4.62, 7.68, 4.09], [6.07, 9.73, 4.16], [4.67, 11.75, 4.23], [6.04, 13.78, 4.06], [4.63, 15.81, 3.97], [6.05, 17.82, 3.94], [4.61, 19.83, 4.02], [6.04, 1.63, 4.08], [7.5, 5.71, 6.15], [0.32, 7.74, 6.17], [7.47, 9.74, 6.18], [0.3, 11.79, 6.27], [7.47, 13.81, 6.2], [0.36, 15.79, 6.04], [7.52, 17.8, 5.95], [0.31, 19.86, 6.04], [7.5, 1.64, 6.13], [0.31, 3.69, 6.2], [1.72, 5.73, 6.18], [3.21, 7.73, 6.16], [1.75, 9.78, 6.23], [3.22, 11.78, 6.24], [1.78, 13.77, 6.18], [3.16, 15.8, 6.01], [1.72, 17.83, 5.87], [3.13, 19.88, 6.0], [1.68, 1.65, 6.11], [3.13, 3.67, 6.14], [4.62, 5.66, 6.15], [6.04, 7.71, 6.14], [4.65, 9.75, 6.24], [6.07, 11.8, 6.27], [4.64, 13.8, 6.18], [6.04, 15.81, 6.03], [4.58, 17.86, 5.96], [6.06, 19.87, 6.0], [4.63, 1.67, 6.1], [6.09, 3.67, 6.16], [7.44, 7.77, 8.13], [0.3, 9.78, 8.21], [7.41, 11.9, 8.4], [0.38, 13.83, 8.2], [7.58, 15.85, 8.02], [0.38, 17.84, 7.97], [7.55, 19.85, 8.01], [0.3, 1.66, 8.19], [7.58, 3.69, 8.26], [0.29, 5.77, 8.24], [1.8, 7.77, 8.14], [3.2, 9.76, 8.21], [1.8, 11.82, 8.29], [3.24, 13.82, 8.23], [1.81, 15.8, 8.21], [3.09, 17.87, 7.9], [1.7, 19.9, 8.14], [3.14, 1.66, 8.02], [1.74, 3.71, 8.27], [3.18, 5.72, 8.13], [4.62, 7.74, 8.16], [6.09, 9.79, 8.19], [4.64, 11.79, 8.3], [5.99, 13.93, 8.32], [4.53, 15.88, 7.98], [6.06, 17.85, 7.88], [4.55, 19.87, 7.9], [6.09, 1.6, 8.13], [4.55, 3.67, 8.1], [6.09, 5.7, 8.11], [7.46, 9.68, 10.11], [0.33, 11.83, 10.35], [7.55, 13.93, 10.07], [0.29, 16.04, 10.18], [7.41, 17.94, 9.74], [0.18, -0.33, 10.27], [7.48, 1.78, 10.17], [0.44, 3.7, 10.62], [0.32, 7.69, 10.06], [0.91, 8.0, 12.22], [1.72, 9.77, 10.07], [3.25, 11.68, 10.36], [1.83, 13.76, 10.15], [3.46, 16.28, 11.02], [1.81, 17.88, 10.01], [3.3, -0.34, 10.07], [1.83, 1.68, 10.0], [3.27, 3.75, 10.48], [1.8, 5.73, 10.02], [3.14, 7.75, 10.43], [4.68, 9.72, 10.04], [6.03, 11.84, 10.58], [6.02, 15.97, 9.86], [5.86, 17.81, 11.68], [6.0, 19.91, 9.83], [5.55, 1.07, 11.9], [4.55, 1.72, 9.9], [5.97, 3.69, 10.03], [4.66, 5.78, 9.97], [6.1, 7.73, 10.24], [4.31, 17.15, 12.5], [4.52, 12.43, 11.64], [4.96, 6.83, 13.16], [4.58, 1.66, 13.21], [-0.13, 15.28, 11.75], [0.41, 9.4, 13.1], [0.65, 4.18, 12.35], [0.21, -0.46, 12.23], [6.93, 17.21, 12.9], [7.62, 11.3, 11.69], [7.04, 5.54, 12.32], [7.19, 1.54, 12.38], [3.08, 14.64, 11.73], [2.74, 7.96, 12.31], [3.68, 4.08, 12.27], [2.56, 18.96, 13.25], [7.98, 16.04, 13.08], [8.1, 10.7, 13.17], [8.32, 5.16, 13.21], [8.16, 0.63, 13.29], [3.85, 13.54, 12.68], [3.8, 7.81, 13.56], [4.03, 3.11, 13.54], [3.75, 18.02, 13.76], [4.88, 18.87, 14.46], [4.99, 14.31, 13.54], [4.38, 9.24, 14.02], [5.26, 4.16, 14.01], [0.73, 16.99, 13.62], [0.34, 11.93, 13.85], [0.59, 6.59, 13.71], [0.67, 1.58, 13.99], [7.5, 14.94, 14.16], [6.74, 10.39, 13.96], [7.77, 4.57, 14.63], [7.36, -0.2, 14.43], [2.86, 12.7, 13.69], [2.96, 7.14, 14.77], [2.86, 2.99, 14.63], [3.09, 16.98, 14.82], [6.08, -0.71, 15.28], [6.03, 14.59, 14.76], [5.68, 9.64, 14.9], [6.3, 4.38, 15.27], [1.52, 17.11, 15.11], [1.7, 12.13, 14.7], [1.43, 6.9, 15.17], [1.67, 2.03, 15.17], [6.52, 18.36, 16.29], [6.12, 13.24, 15.62], [6.29, 8.31, 15.6], [6.21, 3.08, 16.18], [1.08, 15.82, 15.92], [2.02, 10.71, 15.43], [1.39, 5.61, 16.11], [2.22, 0.68, 15.84], [5.58, 15.85, 15.66], [5.27, 10.71, 16.02], [5.83, 5.7, 16.05], [5.44, 0.55, 16.04], [1.47, 13.22, 15.87], [0.93, 8.27, 15.86], [0.95, 2.94, 16.3], [1.15, 18.48, 15.86], [5.92, 16.94, 16.82], [5.7, 12.1, 16.7], [6.06, 7.16, 16.72], [5.69, 1.8, 17.0], [1.48, 14.52, 16.79], [1.54, 9.63, 16.56], [1.22, 4.32, 17.09], [1.71, -0.54, 16.77], [4.56, 17.14, 17.68], [4.38, 12.56, 17.49], [4.78, 7.5, 17.62], [4.27, 2.16, 17.69], [0.31, 14.46, 17.89], [0.37, 10.24, 17.49], [-0.12, 4.61, 17.96], [0.48, -0.02, 17.68], [7.16, 16.4, 17.68], [6.94, 11.91, 17.68], [7.4, 7.05, 17.62], [6.81, 1.4, 18.07], [2.94, 14.72, 17.48], [2.84, 9.24, 17.43], [2.57, 4.18, 18.01], [2.99, -1.0, 17.62], [8.23, 15.72, 18.64], [8.05, 11.1, 18.52], [7.96, 5.97, 18.69], [8.09, 0.69, 18.74], [3.84, 13.75, 18.42], [3.87, 8.54, 18.45], [3.61, 3.16, 18.76], [3.9, 18.33, 18.58], [5.18, 19.1, 19.16], [5.12, 14.42, 19.15], [4.8, 9.61, 19.21], [4.85, 3.91, 19.5], [0.84, 16.7, 19.08], [0.34, 12.22, 19.3], [0.66, 6.56, 19.43], [0.25, 1.9, 19.49], [7.45, 15.34, 19.98], [7.32, 10.16, 19.61], [6.75, 5.65, 19.71], [7.6, -0.42, 19.79], [2.85, 13.18, 19.55], [3.05, 7.69, 19.56], [2.79, 2.34, 19.89], [2.97, 17.9, 19.82], [5.24, 5.37, 12.3], [4.59, 17.89, 9.66], [1.29, 18.35, 12.25], [7.4, 5.66, 10.15], [5.72, 19.55, 12.29]], "top_of_the_easiest_route_A": [[7.41, 20.07, 0.19], [0.32, 1.73, 0.01], [7.31, 3.6, 0.29], [-0.1, 4.44, 22.55], [7.67, 7.64, 0.39], [0.33, 8.46, 22.94], [7.73, 11.6, 0.33], [0.19, 12.48, 23.0], [7.57, 15.77, 0.08], [0.07, 16.78, 22.88], [1.77, 19.88, 0.2], [2.83, 0.67, 22.97], [2.13, 4.27, 0.26], [3.29, 5.0, 22.6], [1.57, 7.4, 0.3], [2.36, 9.73, 21.54], [1.76, 11.62, 0.53], [2.89, 12.56, 22.99], [1.49, 14.75, 22.98], [3.01, 16.68, 22.89], [4.41, 19.92, 0.24], [5.64, 0.66, 22.92], [4.51, 3.78, 0.38], [6.07, 5.73, 0.18], [3.17, 9.55, 0.44], [5.98, 9.55, 0.02], [4.38, 11.6, 0.14], [5.87, 12.32, 22.56], [4.62, 15.63, 0.08], [5.81, 16.92, 22.61], [6.15, -0.82, 20.42], [6.05, 14.71, 20.44], [5.92, 9.85, 20.38], [5.83, 4.63, 20.53], [1.69, 17.09, 20.41], [1.72, 12.2, 20.11], [1.8, 7.1, 20.4], [1.35, 2.23, 20.61], [6.41, 18.18, 21.43], [6.56, 13.49, 21.38], [6.09, 8.53, 21.29], [6.87, 3.85, 21.57], [2.34, 15.92, 21.35], [2.2, 10.68, 20.13], [2.33, 6.0, 21.45], [1.42, 0.97, 21.67], [5.23, 15.69, 21.45], [5.42, 11.06, 21.35], [4.89, 5.3, 21.72], [5.48, 0.41, 21.19], [1.46, 12.82, 21.64], [1.16, 8.38, 21.2], [1.01, 3.58, 21.42], [0.73, 17.83, 21.5], [7.42, 1.66, 1.99], [0.37, 3.67, 2.02], [7.56, 5.67, 2.07], [0.38, 7.72, 2.26], [7.48, 9.68, 2.05], [0.28, 11.74, 2.33], [7.43, 13.75, 1.93], [0.33, 15.74, 1.97], [7.38, 17.82, 1.77], [0.27, 19.83, 2.03], [1.72, 1.57, 2.05], [3.12, 3.61, 2.24], [1.77, 5.72, 2.18], [3.2, 7.75, 2.05], [1.7, 9.74, 2.32], [3.27, 11.71, 2.26], [1.76, 13.72, 2.1], [3.18, 15.75, 1.94], [1.74, 17.77, 1.9], [3.12, 19.82, 2.11], [4.57, 1.62, 2.05], [6.0, 3.68, 2.19], [4.5, 5.69, 2.07], [6.01, 7.66, 2.08], [4.72, 9.73, 2.19], [6.05, 11.73, 2.08], [4.7, 13.74, 1.83], [6.06, 15.77, 1.98], [4.66, 17.8, 1.84], [6.0, 19.87, 2.05], [7.5, 3.65, 4.09], [0.32, 5.68, 4.13], [7.44, 7.68, 4.1], [0.29, 9.74, 4.22], [7.43, 11.78, 4.25], [0.3, 13.78, 4.14], [7.47, 15.78, 4.01], [0.28, 17.79, 3.91], [7.47, 19.84, 4.04], [0.28, 1.62, 4.06], [1.69, 3.66, 4.15], [3.17, 5.68, 4.16], [1.81, 7.71, 4.16], [3.22, 9.73, 4.2], [1.78, 11.75, 4.27], [3.22, 13.78, 4.1], [1.75, 15.77, 3.96], [3.18, 17.8, 3.94], [1.68, 19.84, 4.06], [3.14, 1.61, 4.11], [4.59, 3.64, 4.15], [6.03, 5.67, 4.11], [4.61, 7.68, 4.08], [6.07, 9.73, 4.16], [4.67, 11.76, 4.23], [6.04, 13.78, 4.07], [4.62, 15.8, 3.98], [6.05, 17.81, 3.96], [4.6, 19.82, 4.04], [6.04, 1.62, 4.08], [7.49, 5.7, 6.13], [0.32, 7.74, 6.13], [7.46, 9.75, 6.17], [0.31, 11.78, 6.28], [7.47, 13.8, 6.22], [0.36, 15.78, 6.06], [7.51, 17.79, 5.97], [0.29, 19.85, 6.08], [7.49, 1.64, 6.12], [0.31, 3.68, 6.17], [1.72, 5.72, 6.17], [3.21, 7.72, 6.16], [1.76, 9.77, 6.21], [3.22, 11.77, 6.26], [1.79, 13.76, 6.18], [3.15, 15.81, 6.04], [1.71, 17.84, 5.9], [3.13, 19.87, 6.05], [1.68, 1.64, 6.13], [3.12, 3.67, 6.14], [4.61, 5.67, 6.17], [6.03, 7.71, 6.13], [4.64, 9.74, 6.22], [6.05, 11.8, 6.28], [4.62, 13.8, 6.18], [6.04, 15.8, 6.05], [4.57, 17.85, 5.98], [6.05, 19.86, 6.02], [4.6, 1.66, 6.09], [6.07, 3.66, 6.14], [7.48, 7.77, 8.09], [0.3, 9.78, 8.17], [7.38, 11.86, 8.42], [0.38, 13.79, 8.2], [7.59, 15.82, 8.05], [0.36, 17.84, 7.99], [7.46, 19.87, 8.09], [0.29, 1.64, 8.17], [7.55, 3.67, 8.21], [0.28, 5.74, 8.2], [1.77, 7.75, 8.11], [3.19, 9.73, 8.2], [1.85, 11.8, 8.36], [3.23, 13.81, 8.26], [1.8, 15.79, 8.26], [3.08, 17.86, 7.94], [1.69, 19.89, 8.18], [3.14, 1.63, 8.04], [1.72, 3.67, 8.25], [3.14, 5.7, 8.15], [4.62, 7.71, 8.19], [6.08, 9.76, 8.19], [4.64, 11.75, 8.37], [5.98, 13.91, 8.29], [4.5, 15.87, 8.02], [6.06, 17.82, 7.9], [4.6, 19.86, 7.98], [6.04, 1.61, 8.06], [4.54, 3.67, 8.1], [6.1, 5.68, 8.1], [7.53, 9.62, 10.08], [0.31, 11.81, 10.36], [7.54, 13.9, 10.03], [0.26, 16.01, 10.26], [7.42, 17.92, 9.78], [0.1, -0.32, 10.34], [7.37, 1.69, 10.02], [0.39, 3.57, 10.65], [0.32, 7.63, 10.06], [0.89, 7.97, 12.23], [1.67, 9.74, 10.05], [3.29, 11.62, 10.47], [1.78, 13.76, 10.18], [3.36, 16.33, 11.01], [1.74, 17.9, 10.02], [3.3, -0.38, 10.13], [1.81, 1.64, 10.0], [3.24, 3.7, 10.47], [1.72, 5.62, 10.02], [3.05, 7.63, 10.41], [4.66, 9.46, 10.02], [6.02, 11.92, 10.64], [6.04, 15.93, 9.86], [5.92, 17.73, 11.66], [5.92, 19.82, 10.16], [5.58, 1.1, 11.94], [4.58, 1.68, 9.9], [5.98, 3.65, 10.03], [4.67, 5.73, 9.95], [6.2, 7.62, 10.19], [4.31, 17.19, 12.45], [4.54, 12.73, 11.52], [4.98, 6.85, 13.09], [4.42, 1.68, 13.11], [-0.04, 15.35, 11.89], [0.37, 9.37, 13.09], [0.63, 4.12, 12.36], [0.17, -0.42, 12.29], [6.96, 17.27, 12.97], [7.52, 11.23, 11.67], [7.05, 5.53, 12.31], [7.06, 1.52, 12.76], [2.98, 14.76, 11.81], [2.72, 7.97, 12.3], [3.64, 4.12, 12.25], [2.61, 19.13, 13.11], [8.04, 16.12, 13.19], [8.06, 10.67, 13.17], [8.32, 5.13, 13.21], [8.19, 0.62, 13.43], [3.83, 13.66, 12.68], [3.79, 7.78, 13.54], [3.99, 3.14, 13.5], [3.83, 18.26, 13.6], [5.12, 19.2, 13.89], [4.98, 14.38, 13.57], [4.34, 9.19, 14.11], [5.26, 4.15, 13.96], [0.82, 17.11, 13.66], [0.34, 11.91, 13.78], [0.59, 6.56, 13.7], [0.76, 1.58, 14.01], [7.5, 15.05, 14.28], [6.72, 10.37, 14.0], [7.76, 4.56, 14.63], [7.55, -0.28, 14.63], [2.88, 12.72, 13.64], [2.97, 7.04, 14.72], [2.89, 3.05, 14.68], [3.27, 17.38, 14.85], [6.08, -0.69, 15.15], [6.03, 14.55, 14.8], [5.67, 9.59, 14.93], [6.28, 4.36, 15.24], [1.68, 17.24, 15.11], [1.7, 12.14, 14.64], [1.44, 6.88, 15.16], [1.72, 2.05, 15.2], [6.14, 18.25, 16.07], [6.16, 13.11, 15.51], [6.32, 8.26, 15.58], [6.19, 3.05, 16.14], [1.36, 15.86, 15.81], [2.01, 10.74, 15.42], [1.37, 5.61, 16.14], [2.28, 0.71, 15.89], [5.5, 15.65, 15.86], [5.28, 10.64, 16.09], [5.8, 5.67, 16.04], [5.41, 0.54, 15.95], [1.44, 13.24, 15.8], [0.98, 8.28, 15.82], [0.96, 2.94, 16.32], [1.17, 18.52, 15.94], [5.8, 16.88, 16.85], [5.72, 12.07, 16.67], [6.06, 7.13, 16.71], [5.68, 1.76, 16.96], [1.5, 14.55, 16.73], [1.55, 9.64, 16.53], [1.23, 4.32, 17.11], [1.76, -0.5, 16.82], [4.49, 17.07, 17.78], [4.4, 12.58, 17.44], [4.78, 7.5, 17.6], [4.29, 2.13, 17.69], [0.23, 14.58, 17.72], [0.37, 10.23, 17.48], [-0.1, 4.59, 18.0], [0.55, 0.01, 17.74], [7.16, 16.62, 17.68], [6.96, 11.93, 17.67], [7.4, 7.01, 17.61], [6.83, 1.34, 17.99], [2.9, 14.68, 17.52], [2.84, 9.26, 17.42], [2.6, 4.17, 18.0], [3.04, -0.98, 17.64], [8.2, 15.8, 18.58], [8.06, 11.11, 18.5], [7.96, 5.96, 18.69], [8.09, 0.7, 18.75], [3.85, 13.72, 18.43], [3.87, 8.54, 18.44], [3.62, 3.14, 18.76], [3.9, 18.32, 18.62], [5.21, 19.08, 19.16], [5.12, 14.41, 19.15], [4.81, 9.6, 19.21], [4.86, 3.88, 19.5], [0.86, 16.69, 19.08], [0.36, 12.24, 19.25], [0.65, 6.56, 19.43], [0.21, 1.93, 19.52], [7.43, 15.34, 19.9], [7.32, 10.19, 19.61], [6.74, 5.65, 19.71], [7.6, -0.41, 19.8], [2.89, 13.14, 19.57], [3.04, 7.69, 19.55], [2.78, 2.32, 19.86], [2.95, 17.94, 19.86], [5.25, 5.36, 12.28], [4.59, 17.86, 9.68], [1.28, 18.41, 12.25], [7.46, 5.56, 10.14], [4.6, 10.44, 11.64]]}, "notes_on_the_results": {"doubts": ["For F as an interstitial, at the interface: its lowest form also has Al and O of the clean cell over 0.7 Å from any site, as when the guest pushes an atom aside or takes its place, or the other material flexes. The relaxed hops of its routes don't pass that form, so its barriers assume equilibrium between the forms, and leaving it may take more."]}, "run_times": ["search for forms and paths on the learned potential PET-MAD (321 atoms): 34,724 s on 16 vCPUs (AMD EPYC).", "r²SCAN relaxations of forms, paths and saddles in the DFT code, 17 runs (321 atoms): 36 to 585 s each on one H100.", "force constants on the learned potential PET-MAD, from which DFT's optimiser starts, 14 runs (321 atoms): 147 to 1,397 s each on 8 vCPUs (AMD EPYC, Intel Xeon).", "search for forms and paths on the learned potential PET-MAD, 17 runs (129 to 321 atoms): 4 to 14,328 s each on 8 vCPUs (AMD EPYC, Intel Xeon).", "r²SCAN single point, with a search for lower electronic states, in the DFT code, 22 runs (320 to 321 atoms): 104 to 180 s each on one H100.", "PBEsol stresses of the perfect crystal, for its lattice, in the DFT code (2 atoms): 5 s on 16 vCPUs (AMD EPYC).", "PBEsol single point, with a search for lower electronic states, in the DFT code, 4 runs (321 atoms): 47 to 50 s each on one H100.", "RPBE stresses of the perfect crystal, for its lattice, in the DFT code (2 atoms): 7 s on 16 vCPUs (AMD EPYC).", "RPBE single point, with a search for lower electronic states, in the DFT code, 4 runs (321 atoms): 47 to 59 s each on one H100.", "PBEsol single point, with a search for lower electronic states, in the DFT code, 2 runs (128 to 320 atoms): 19 to 37 s each on one H200.", "RPBE single point, with a search for lower electronic states, in the DFT code, 2 runs (128 to 320 atoms): 20 to 40 s each on one H200.", "r²SCAN relaxations of forms, paths and saddles in the DFT code, 13 runs (129 atoms): 95 to 2,914 s each on 8 vCPUs (AMD EPYC, Intel Xeon).", "r²SCAN single point, with a search for lower electronic states, in the DFT code, 4 runs (128 to 129 atoms): 307 to 982 s each on 16 vCPUs (AMD EPYC, Intel Xeon).", "PBEsol single point, with a search for lower electronic states, in the DFT code, 2 runs (129 atoms): 100 to 114 s each on 16 vCPUs (AMD EPYC, Intel Xeon).", "RPBE single point, with a search for lower electronic states, in the DFT code, 2 runs (129 atoms): 134 to 221 s each on 16 vCPUs (Intel Xeon)."]}